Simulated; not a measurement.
{"formula": "Ba3AcMn2O8", "space_group": "Amm2", "property": "band gap", "method": {"name": "HSE06, without phonons or spin–orbit coupling", "program": "dft", "known_error": "In our tests HSE06 and r²SCAN disagreed on which magnets are half-metals, as on Co₂MnSi and Co₂FeSi, and we have no test of one spin's gap against measurement."}, "notes": ["HSE06 exaggerates a metal's splitting of the spins, and can make a half-metal of one that really has no such gap, or no moments.", "The calculation keeps the crystal's symmetry, so it could miss a gap that needs orbitals or charges to order, or atoms to pair.", "The remaining notes are on the crystal's structure and ground state.", "r²SCAN+U can choose the wrong magnetic order, or give one to a crystal that really has none."], "caution": "The crystal's structure or ground state is in some doubt; see the notes after the results.", "structure": {"cell": {"a": 5.658, "b": 5.657, "c": 12.977}, "sites": [["Ba", "2a", 0, 0, 0], ["Ba", "2a", 0, 0, 0.2854], ["Ba", "2b", 0.5, 0, 0.4947], ["Mn", "2a", 0, 0, 0.6397], ["Mn", "2b", 0.5, 0, 0.1386], ["Ac", "2b", 0.5, 0, 0.7765], ["O", "2a", 0, 0, 0.4927], ["O", "2a", 0, 0, 0.7927], ["O", "2b", 0.5, 0, 0.2896], ["O", "2b", 0.5, 0, 0.9816], ["O", "8f", 0.2569, 0.2451, 0.6442]], "relaxed_in": "r²SCAN+U (U = 1.7 eV on Mn)", "starting_structure": "a guess, made by putting other elements into another crystal's structure, and relaxing or resizing it with learned potentials"}, "values": {"band_gap_eV": 0.0, "gap_of_one_spin_eV": 4.12, "sizes_of_the_largest_moments_within_atomic_spheres_μB": {"Mn": 3.15}}, "ground_state": {"method": "r²SCAN+U", "program": "dft", "energy_above_hull_meV_per_atom": 0, "band_gap_eV": 0.0, "band_gap_with_spin_orbit_eV": 0.0, "magnetic_order": "ferromagnetic", "kind_of_order_is_decided_in_this_method": false}, "notes_on_the_results": {"notes": ["It is a half-metal in HSE06: the minority spin has a gap of 4.12 eV, with the Fermi level about 1.8 eV above the gap's lower edge.", "In r²SCAN+U it is a half-metal too.", "The remaining notes are on the crystal's structure and ground state.", "The magnetic order is undecided, since the lowest states are too close to rank with confidence.", "The crystal comes out as a metal with its U, which suits insulators: a U favours moments, and an order of charges or orbitals that would open a gap can be missed."]}, "run_times": {"this_property": ["HSE06 single point with band energies, 2 runs (14 atoms, 90 k-points, bands at 7 k-points, spin-polarised): 94 s to 2.1 min each on 32 vCPUs (Intel Xeon).", "PBEsol+U single point, 2 runs (14 atoms, 3×3×3 k-mesh, spin-polarised): 22 to 23 s each on 4 vCPUs (Intel Xeon).", "PBEsol+U search for the lowest filling of the orbitals (14 atoms, 3×3×3 k-mesh, spin-polarised, light settings): 1.8 min on 4 vCPUs (Intel Xeon).", "Together these used 2.1 vCPU-hours."]}}